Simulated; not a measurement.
{"fragment": "Ni(CH2CHCH2)", "formula": "NiC3H5", "covered_by": "Ni*, 18 in the cell, or 15.6 a nm²", "face": "NiSi₂(111)", "about": "Part of a network of reactions for the thermal atomic layer deposition of NiSi2 on itself. The slab was cut from the crystal at rev-vdW-DF2's lattice (a = 5.437 Å), and is 10.9 Å thick, with its lowest 50% of atoms held and Si outermost. In rev-vdW-DF2 it had the lowest surface energy of 18 endings of 9 low-index faces that aren't polar, each in its smallest cell, at chemical potentials midway between those of the film's equilibria with its two neighbouring solids. In rev-vdW-DF2's tests of this slab with Cl, CO and an adatom, a finer k-mesh than the energies' moved an energy of adsorption by up to 0.02 eV (2.5%), a wider cell (where the site was the same) by 0.009 eV (1.1%), and more held layers by 0.01 eV (1.2%), where the percentages are of those energies' mean size.", "method": "Plane-wave PAW DFT in our DFT code. rev-vdW-DF2 made the structures and vibrations, from starts that learned potentials proposed, and r²SCAN+rVV10, optB88-vdW and RPBE are single points on those structures. optB88-vdW is close kin to rev-vdW-DF2, so their agreement shows little. RPBE has no dispersion, so it binds large fragments too weakly, to the slab and to each other. A star marks what is adsorbed. Energies are electronic, with no zero-point energy unless they say so. PET-MAD ran with D3 dispersion. The slab is Ni36Si72, with its lowest 54 atoms held, in a cell of 1.15 nm² by 30 Å, with a dipole correction. Its k-mesh is 2×2 shifted for structures and 3×3 shifted for energies, which are extrapolated from a Gaussian smearing of 0.2 eV. Each energy had a search for lower electronic states. rev-vdW-DF2's also tested for a magnet, and the other methods have spin only where it found one. But r²SCAN+rVV10, which favours magnets, was tried with spin on this layer in any case. In a bond or a structure the slab's atoms are marked (s) and the layer's (l), and z is from the slab's highest atom under the layer alone. Atoms count as bonded within 1.22 times the sum of their covalent radii plus 0.1 Å, and hollows of different stacking aren't told apart. Wavenumbers are with the slab held still, so by the reduced mass the stretch of a bond to one of its atoms is too low, by up to about half where that atom is much the lighter. The layer is held still too, so the stretch of a heavy atom's bond to one of its light atoms can be several times too low. The layer serves as the surface. Its atoms stay near their places in the lowest arrangement found in which all touch the slab, and none of the slab's moves by over about 1.8 Å. Each energy is taken against that layer alone. Whatever the equation names is added to the whole layer. Whether such a layer would form, or last at a process's temperature, isn't tested here.", "the_layer_alone_in_rev-vdW-DF2": {"copies_by_their_bonds": {"Ni to 3 Ni and 4 Si": 9, "Ni to 1 Ni and 3 Si": 9}, "contacts_of_bonding_length_between_copies": {"Ni–Ni": 27}, "it_rebuilds_the_face": "It moves atoms of the slab by up to about 1.4 Å."}, "known_errors": ["Against 9 binding energies of H, O and small molecules on Ru, Rh and Ir, derived from measurements, the mean absolute error was 0.33 eV (29% of the mean size) in rev-vdW-DF2, 0.49 (43%) in r²SCAN+rVV10, 0.33 (29%) in optB88-vdW and 0.29 (25%) in RPBE. In rev-vdW-DF2, all of them were too strong. RPBE's error is mostly that of NH₃ and two alkanes, which it binds too weakly or not at all. In rev-vdW-DF2, 7 differences between them of over 0.2 eV (0.61 on average) were 25% off, and 100% had the right sign. So rev-vdW-DF2 missed our pass mark (0.2 eV and 25%, with differences under 50% off and 85% right in sign). Trends between faces are barely tested. No measured case had a halogen, a precursor or a large ligand, or was on Mo or a compound.", "In all 26 whole reactions that were checked against tabulated enthalpies (of metal halides, carbonyls and RuO₄), all four methods put the way from the gaseous precursor to the film too far uphill, by a mean 1.6 to 1.9 eV a molecule (47% to 57% of the mean size). Their spread doesn't show this error, and how it's shared among the steps is unknown.", "That check is of clean faces. Among spectators only two values were checked, water's binding among O on Ru and CO's barrier to burning among O on Rh (with 0.44 of a layer, against the measured 0.5), and the mean absolute error was 0.18 eV (20% of the mean size) in rev-vdW-DF2, 0.33 (37%) in r²SCAN+rVV10, 0.18 (21%) in optB88-vdW and 0.27 (30%) in RPBE. These are too few for a pass.", "A lower arrangement may exist. A fragment that is no step's reactant has seldom had such a start.", "Of 161 random states and tops on covered faces, a search twice as long from another seed found one lower by over 0.1 eV for 29 (18%), by 1.12 eV at most, and only a higher one for 25. It found one for 1 of the 2 that had none.", "In 14 random cases with no spin in the narrower cells, VASP's r²SCAN+rVV10 gave the saddles' heights over their two ends within 0.008 eV of this program's on average (1.0% of their mean size), and 0.04 eV at worst."], "search": "The learned potential PET-MAD relaxed 112 starts, and then 64 changes to the lowest. Another learned potential relaxed the lowest again, with more starts. DFT relaxed 5 of the proposed structures.", "reaction": "Ni(solid) + 3 CH4(g) → Ni(CH2CHCH2)* + 3.5 H2(g)", "its_energy_eV": {"covered": {"rev-vdW-DF2": 2.42, "r²SCAN+rVV10": 2.66, "optB88-vdW": 2.41, "RPBE": 3.27, "range": "0.86 eV, 32% of their mean size (0.25 eV without RPBE)", "signs": "agree"}, "clean": {"rev-vdW-DF2": 1.64, "r²SCAN+rVV10": 1.83, "optB88-vdW": 1.66, "RPBE": 2.46}}, "rise_from_the_clean_face_eV": {"rev-vdW-DF2": 0.78, "r²SCAN+rVV10": 0.84, "optB88-vdW": 0.75, "RPBE": 0.81, "range": "0.09 eV, 11% of their mean size (0.09 eV without RPBE)", "signs": "agree"}, "in_rev-vdW-DF2": {"bonded": "Ni to 4 Ni and 3 Si; C to 1 Ni", "bonded_on_the_clean_face": "Ni to 3 Ni and 4 Si; C to 1 Si", "bonds_to_the_slab_Å": {"Ni1–Ni(l)": [2.33, 2.45, 2.46, 2.47], "Ni1–Si(s)": [2.5, 2.77, 2.84], "C7–Ni(l)": [2.05]}, "own_bonds_Å": {"Ni1–C2": 2.01, "C2–H3": 1.09, "C2–H4": 1.09, "Ni1–C5": 2.03, "C2–C5": 1.41, "C5–H6": 1.1, "C5–C7": 1.45, "C7–H8": 1.1, "C7–H9": 1.1}, "bader_charge_e": -0.05, "bader_charges_e": {"Ni1": 0.17, "C2": -0.14, "H3": 0.04, "H4": 0.03, "C5": -0.09, "H6": 0.04, "C7": -0.15, "H8": 0.03, "H9": 0.03}, "work_function_eV": {"the_layer_alone": 4.96, "with_it": 4.58}, "wavenumbers_cm-1": "48 56 82 129 152 177 345 401 410 442 655 696 838 900 907 931 971 1175 1210 1365 1423 1469 2988 3015 3018 3066 3110", "structure_Å": "Ni1 0.00 0.00 1.66; C2 -0.30 -0.56 3.57; H3 -0.87 0.18 4.12; H4 -0.72 -1.57 3.56; C5 1.08 -0.36 3.34; H6 1.51 0.61 3.61; C7 1.98 -1.35 2.79; H8 1.68 -2.40 2.93; H9 3.04 -1.17 2.98; Si(s) -1.86 1.05 0.37; Si(s) 0.06 -2.24 -0.08; Si(s) 1.96 1.04 -0.01; Ni(l) 0.00 -0.01 -0.67; Ni(l) 1.96 -1.16 0.75; Ni(l) -1.87 -1.19 0.57; Ni(l) 0.08 2.20 0.56"}, "run_times": ["a search for a fragment's layers with the learned potential PET-MAD (135 atoms): 3,081 s on 16 vCPUs (AMD EPYC).", "anneals by molecular dynamics, and relaxations with a learned potential, and not DFT (126 atoms): 50 s on one shared H100.", "relaxations with a learned potential, and not DFT, 2 runs (126 to 135 atoms): 1 to 11 s each on one shared H100.", "rev-vdW-DF2 relaxation of a slab in our DFT code, 8 runs (126 to 135 atoms): 118 to 1,503 s each on 16 vCPUs (AMD EPYC, Intel Xeon).", "rev-vdW-DF2 single point on a slab in our DFT code, with a search for lower electronic states, 4 runs (126 to 135 atoms): 41 to 988 s each on 16 vCPUs (AMD EPYC, Intel Xeon).", "a search for a fragment's poses with the learned potential PET-MAD (135 atoms): 928 s on 16 vCPUs (AMD EPYC).", "r²SCAN+rVV10 single point on a slab in our DFT code, with a search for lower electronic states, 2 runs (126 to 135 atoms): 448 to 452 s each on 16 vCPUs (AMD EPYC, Intel Xeon).", "optB88-vdW single point on a slab in our DFT code, with a search for lower electronic states, 2 runs (126 to 135 atoms): 110 to 169 s each on 16 vCPUs (Intel Xeon).", "RPBE single point on a slab in our DFT code, with a search for lower electronic states, 2 runs (126 to 135 atoms): 60 to 75 s each on 16 vCPUs (AMD EPYC, Intel Xeon).", "r²SCAN+rVV10 single point on a slab in our DFT code, with a search for lower electronic states, 2 runs (126 to 135 atoms): 529 to 729 s each on 32 vCPUs (AMD EPYC, Intel Xeon).", "rev-vdW-DF2 force constants of an adsorbate by finite differences in our DFT code, 2 runs (135 atoms): 504 to 1,433 s each on 16 vCPUs (AMD EPYC, Intel Xeon)."]}